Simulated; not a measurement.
{"material": "amorphous Hf₀.₈Al₀.₂O₁.₉ on GaAs", "family": "amorphous insulators on silicon, germanium and other cubic channels", "design": {"channel": "GaAs", "host": "Hf", "guest": "Al", "share": 0.2, "nitrogen": 0}, "what": "one periodic stack of amorphous Hf₀.₈Al₀.₂O₁.₉ and GaAs(001), with two interfaces", "formula": "Al8Ga48Hf32As40O88", "method": "A stack is periodic, with two abrupt interfaces on GaAs(001), and has no native oxide, interlayer, hydrogen or fixed charge. Both of the channel's faces end in Ga. The insulator has just enough extra anions to take the electrons of the faces' cut bonds. The insulator was melted and quenched between the faces by the learned potential PET-MAD, with every mass set to 25 u, under restraints that keep the channel whole, its back bonds free of anions, the anions apart and the film unpolarised. Then r²SCAN relaxed it for up to about eight steps at one k-point, with the channel's inner planes held, and lined up the two sides by the potentials at their atoms. The insulator's edges are medians over 6 cells of the glass alone, which PET-MAD quenched and r²SCAN relaxed. They are from PBE0 with 1/ε∞ of exact exchange, in one snapshot of PET-MAD's zero-point and 300 K vibrations. The channel's edges are HSE06's at r²SCAN's lattice, with the valence edge raised as spin–orbit coupling raises r²SCAN's. The code is our DFT code, but for the channel's lattice and spin–orbit shift and the glass's ε∞, which are VASP's.", "check_against_measurements": {"summary": "This method failed its check, against internal photoemission from one group on 12 channels and photoemission from seven groups on silicon. Between channels, a change in the insulator's conduction edge over the channel's valence edge was 0.68 eV off (root mean square), where 0.5 was allowed and predicting no change gives 0.70. A change of insulator was 0.69 eV off for electrons, against 0.64, and 0.87 for holes, against 0.92. Without silica, both were about twice as far off as predicting no change. Against internal photoemission, the conduction edges of insulators other than silica lay 0.5 eV too low on silicon, on average, and 0.5 eV too high on germanium. Barriers for holes were 0.7 eV too high on average, and Al₂O₃'s and HfO₂'s on silicon 0.9 to 2.3 eV too high. Nine of the alloy channels weren't compared, SiGe among them. The channel's gap, which the barrier for electrons subtracts, is unchecked, as are the density, the permittivity and the bonds.", "properties": {}}, "caveats": ["The potential feels no long-range field, and it sets where the ions near the interface end up, and so the interface's dipole. Melting eight pairs again in r²SCAN moved their mean barriers by up to 0.7 eV, and the standard errors leave that out.", "A stack has a gap if r²SCAN gives it over 0.3 eV at its one k-point. The others are averaged in, and the mean is unsound if they are the majority.", "By our own rule, a cell is partly crystallised if its cations' strongest Bragg peak is over half a perfect crystal's. Glassy ones have 0.15 to 0.4 of it, and some lie between.", "The hybrid's gaps of these glasses can miss those of real films by about 2 eV either way. Silica's is 9.9 eV against a measured 8.9 (Afanas'ev and Stesmans, 2000)."], "this_stack": {"electron_barrier_ev": 2.131, "hole_barrier_ev": 3.027, "r2scan_gap_at_one_k_point_ev": 1.832}, "mean_of_all_stacks": {"electron_barrier_ev": 2.229, "hole_barrier_ev": 2.929, "percent_with_a_gap": 100.0}, "partly_crystallised": false, "strongest_bragg_peak_of_the_cations": 0.387, "mean_atom_of_the_channel_faces": {"bonds_to_insulator_anions": 2.0, "bonds_to_insulator_cations": 0.0, "bonds_along_the_face": 0.0, "share_with_under_four_bonds": 0.0}, "largest_force_left_ev_angstrom": 0.081, "quench_ps": 13.8, "structure_from_learned_potential": {"lattice_angstrom": [[11.336, 0.0, 0.0], [0.0, 11.336, 0.0], [0.0, 0.0, 29.513]], "sites_fractional": [["Ga", 0.0072, 0.0073, 0.4707], ["Ga", 0.2301, 0.2209, 0.4803], ["Ga", 0.9658, 0.4744, 0.4797], ["Ga", 0.2749, 0.7588, 0.4886], ["Ga", 0.5454, 0.0503, 0.4839], ["Ga", 0.7579, 0.2662, 0.4734], ["Ga", 0.5093, 0.5188, 0.479], ["Ga", 0.7195, 0.7294, 0.4777], ["As", 0.123, 0.3737, 0.4363], ["As", 0.3835, 0.1282, 0.4345], ["As", 0.132, 0.8632, 0.4346], ["As", 0.3723, 0.63, 0.433], ["As", 0.6239, 0.3849, 0.4297], ["As", 0.8739, 0.1286, 0.4282], ["As", 0.6237, 0.8859, 0.4347], ["As", 0.8702, 0.6253, 0.4329], ["Ga", 0.0035, 0.253, 0.3834], ["Ga", 0.2541, 0.997, 0.3865], ["Ga", 0.0019, 0.7486, 0.385], ["Ga", 0.2497, 0.5011, 0.3861], ["Ga", 0.5005, 0.2537, 0.3842], ["Ga", 0.7491, 0.9985, 0.3833], ["Ga", 0.4976, 0.7553, 0.3856], ["Ga", 0.7507, 0.5021, 0.3824], ["As", 0.125, 0.125, 0.3361], ["As", 0.375, 0.375, 0.3361], ["As", 0.125, 0.625, 0.3361], ["As", 0.375, 0.875, 0.3361], ["As", 0.625, 0.125, 0.3361], ["As", 0.875, 0.375, 0.3361], ["As", 0.625, 0.625, 0.3361], ["As", 0.875, 0.875, 0.3361], ["Ga", 0.0, 0.0, 0.2881], ["Ga", 0.25, 0.25, 0.2881], ["Ga", 0.0, 0.5, 0.2881], ["Ga", 0.25, 0.75, 0.2881], ["Ga", 0.5, 0.0, 0.2881], ["Ga", 0.75, 0.25, 0.2881], ["Ga", 0.5, 0.5, 0.2881], ["Ga", 0.75, 0.75, 0.2881], ["As", 0.125, 0.375, 0.2401], ["As", 0.375, 0.125, 0.2401], ["As", 0.125, 0.875, 0.2401], ["As", 0.375, 0.625, 0.2401], ["As", 0.625, 0.375, 0.2401], ["As", 0.875, 0.125, 0.2401], ["As", 0.625, 0.875, 0.2401], ["As", 0.875, 0.625, 0.2401], ["Ga", 0.0, 0.25, 0.1921], ["Ga", 0.25, 0.0, 0.1921], ["Ga", 0.0, 0.75, 0.1921], ["Ga", 0.25, 0.5, 0.1921], ["Ga", 0.5, 0.25, 0.1921], ["Ga", 0.75, 0.0, 0.1921], ["Ga", 0.5, 0.75, 0.1921], ["Ga", 0.75, 0.5, 0.1921], ["As", 0.125, 0.125, 0.144], ["As", 0.375, 0.375, 0.144], ["As", 0.125, 0.625, 0.144], ["As", 0.375, 0.875, 0.144], ["As", 0.625, 0.125, 0.144], ["As", 0.875, 0.375, 0.144], ["As", 0.625, 0.625, 0.144], ["As", 0.875, 0.875, 0.144], ["Ga", 0.9959, 0.0052, 0.0948], ["Ga", 0.2493, 0.2537, 0.0944], ["Ga", 0.9993, 0.4981, 0.0959], ["Ga", 0.2498, 0.7547, 0.0944], ["Ga", 0.5003, 0.9983, 0.0945], ["Ga", 0.7466, 0.2581, 0.0943], ["Ga", 0.4974, 0.4982, 0.0936], ["Ga", 0.748, 0.7538, 0.0965], ["As", 0.1232, 0.3811, 0.0438], ["As", 0.3796, 0.1313, 0.0475], ["As", 0.1212, 0.8817, 0.0456], ["As", 0.3742, 0.6294, 0.0442], ["As", 0.6163, 0.3714, 0.0426], ["As", 0.8786, 0.1412, 0.0461], ["As", 0.6351, 0.8807, 0.0453], ["As", 0.8704, 0.6238, 0.0506], ["Ga", 0.0111, 0.2487, 0.9918], ["Ga", 0.2367, 0.0281, 0.0022], ["Ga", 0.0063, 0.7338, 0.0043], ["Ga", 0.232, 0.5213, 0.9965], ["Ga", 0.5218, 0.2162, 0.9913], ["Ga", 0.7477, 0.0304, 0.9977], ["Ga", 0.5289, 0.733, 0.0011], ["Ga", 0.7379, 0.5118, 0.001], ["O", 0.2294, 0.0391, 0.7892], ["O", 0.8235, 0.2659, 0.7384], ["O", 0.4154, 0.4245, 0.5126], ["O", 0.2028, 0.6841, 0.5408], ["Hf", 0.3594, 0.3558, 0.5678], ["O", 0.9913, 0.2796, 0.9256], ["O", 0.6174, 0.9397, 0.6896], ["O", 0.3382, 0.7369, 0.6512], ["Al", 0.2734, 0.6915, 0.8372], ["O", 0.9704, 0.9645, 0.5302], ["O", 0.7289, 0.3101, 0.8648], ["O", 0.9362, 0.1615, 0.8013], ["O", 0.3086, 0.5545, 0.8122], ["O", 0.2731, 0.4666, 0.6094], ["Hf", 0.1411, 0.9216, 0.8326], ["Hf", 0.222, 0.9941, 0.7204], ["Hf", 0.0277, 0.8051, 0.646], ["Hf", 0.7402, 0.2679, 0.6769], ["Hf", 0.1382, 0.1787, 0.905], ["Hf", 0.3264, 0.4509, 0.8835], ["Hf", 0.6221, 0.174, 0.5773], ["O", 0.5598, 0.7569, 0.8479], ["Hf", 0.7646, 0.2225, 0.8048], ["O", 0.7482, 0.7926, 0.5345], ["Hf", 0.1225, 0.0529, 0.564], ["O", 0.9445, 0.6387, 0.6774], ["O", 0.6527, 0.0868, 0.7965], ["O", 0.2058, 0.3147, 0.8683], ["O", 0.7368, 0.6962, 0.7271], ["O", 0.0097, 0.9158, 0.7855], ["O", 0.6234, 0.3334, 0.7871], ["O", 0.8071, 0.0119, 0.8578], ["O", 0.2228, 0.0998, 0.6705], ["Hf", 0.3042, 0.6353, 0.5999], ["O", 0.5239, 0.554, 0.7905], ["Hf", 0.9089, 0.5438, 0.8005], ["O", 0.5572, 0.8891, 0.7801], ["O", 0.1282, 0.8362, 0.7053], ["O", 0.492, 0.7768, 0.9396], ["Hf", 0.0587, 0.1632, 0.6585], ["O", 0.5201, 0.0266, 0.8786], ["O", 0.2102, 0.7694, 0.7911], ["Al", 0.4123, 0.9264, 0.5599], ["O", 0.1981, 0.5893, 0.7197], ["O", 0.8757, 0.148, 0.6627], ["Hf", 0.4873, 0.8117, 0.6709], ["O", 0.4201, 0.4039, 0.7281], ["O", 0.9877, 0.6894, 0.7692], ["O", 0.2953, 0.8358, 0.8627], ["O", 0.4331, 0.2996, 0.8482], ["O", 0.0733, 0.1972, 0.594], ["O", 0.7624, 0.8114, 0.8018], ["O", 0.5986, 0.2037, 0.7118], ["Hf", 0.4072, 0.9054, 0.9071], ["Hf", 0.6114, 0.4535, 0.8387], ["O", 0.0699, 0.3226, 0.6895], ["Hf", 0.8463, 0.4394, 0.5758], ["O", 0.8742, 0.8417, 0.6748], ["O", 0.7355, 0.8172, 0.8973], ["O", 0.4508, 0.2489, 0.9378], ["Al", 0.1307, 0.7144, 0.7454], ["Hf", 0.8913, 0.9086, 0.9027], ["O", 0.1421, 0.1447, 0.9716], ["O", 0.7229, 0.5327, 0.8869], ["O", 0.6263, 0.1063, 0.9722], ["O", 0.9663, 0.767, 0.5801], ["Al", 0.5129, 0.2939, 0.7478], ["O", 0.7519, 0.5818, 0.5937], ["O", 0.0406, 0.8017, 0.8689], ["O", 0.4919, 0.5283, 0.8828], ["Hf", 0.8649, 0.8133, 0.7481], ["O", 0.9851, 0.5368, 0.5382], ["Hf", 0.6256, 0.6749, 0.905], ["O", 0.9531, 0.4455, 0.6265], ["Hf", 0.2925, 0.2073, 0.8117], ["Al", 0.4494, 0.1734, 0.8881], ["O", 0.2639, 0.2332, 0.5404], ["Hf", 0.3748, 0.5568, 0.7487], ["Hf", 0.7664, 0.6064, 0.6671], ["O", 0.0515, 0.9708, 0.6244], ["O", 0.5034, 0.8439, 0.5984], ["Hf", 0.8609, 0.4006, 0.8976], ["O", 0.3979, 0.8394, 0.5112], ["O", 0.6624, 0.1657, 0.5067], ["O", 0.6142, 0.6248, 0.5066], ["O", 0.739, 0.5623, 0.8018], ["O", 0.2189, 0.6137, 0.8845], ["O", 0.1184, 0.6439, 0.6224], ["O", 0.4652, 0.6046, 0.5772], ["Hf", 0.5412, 0.0328, 0.7421], ["O", 0.8516, 0.3724, 0.5071], ["O", 0.2713, 0.973, 0.5736], ["Hf", 0.0089, 0.2969, 0.7581], ["O", 0.2899, 0.4512, 0.9462], ["O", 0.9143, 0.3735, 0.8169], ["O", 0.3936, 0.9471, 0.7112], ["O", 0.0551, 0.1053, 0.7276], ["O", 0.9795, 0.4725, 0.7416], ["O", 0.1139, 0.6246, 0.9736], ["Hf", 0.6114, 0.7073, 0.7798], ["Hf", 0.0568, 0.6583, 0.9084], ["O", 0.8288, 0.9883, 0.7355], ["O", 0.8626, 0.9928, 0.9567], ["O", 0.96, 0.5463, 0.8715], ["O", 0.0667, 0.0353, 0.8777], ["O", 0.4936, 0.2743, 0.5934], ["O", 0.3021, 0.1108, 0.8743], ["O", 0.6625, 0.1245, 0.6383], ["O", 0.4236, 0.1702, 0.7659], ["O", 0.948, 0.7622, 0.9462], ["O", 0.5118, 0.0418, 0.5454], ["Al", 0.061, 0.6505, 0.5649], ["O", 0.8321, 0.4355, 0.96], ["Hf", 0.659, 0.9317, 0.8402], ["Hf", 0.0602, 0.5017, 0.6769], ["Hf", 0.7765, 0.9947, 0.6616], ["O", 0.6399, 0.6273, 0.9732], ["O", 0.723, 0.4442, 0.6775], ["O", 0.4793, 0.6977, 0.7272], ["Hf", 0.6092, 0.6999, 0.5756], ["Al", 0.9504, 0.0461, 0.764], ["O", 0.1746, 0.2937, 0.7784], ["Al", 0.8658, 0.8747, 0.5585], ["O", 0.7877, 0.9526, 0.5981], ["O", 0.7463, 0.3031, 0.5933], ["O", 0.1235, 0.1021, 0.4952], ["O", 0.3079, 0.9634, 0.9528], ["O", 0.6251, 0.7052, 0.6462]]}, "structure_after_r2scan": {"lattice_angstrom": [[11.336, 0.0, 0.0], [0.0, 11.336, 0.0], [0.0, 0.0, 29.513]], "sites_fractional": [["Ga", 0.0098, 0.0045, 0.4719], ["Ga", 0.231, 0.2182, 0.4846], ["Ga", 0.9631, 0.4656, 0.4817], ["Ga", 0.2716, 0.7488, 0.4895], ["Ga", 0.5438, 0.0437, 0.4854], ["Ga", 0.7559, 0.2574, 0.4737], ["Ga", 0.5067, 0.512, 0.4763], ["Ga", 0.7148, 0.7226, 0.4793], ["As", 0.1223, 0.3687, 0.4383], ["As", 0.3827, 0.1265, 0.4365], ["As", 0.1334, 0.8611, 0.4353], ["As", 0.3702, 0.6268, 0.4319], ["As", 0.6251, 0.3792, 0.4294], ["As", 0.8761, 0.1245, 0.4288], ["As", 0.6231, 0.8814, 0.4356], ["As", 0.8705, 0.6217, 0.4354], ["Ga", 0.0034, 0.2522, 0.3838], ["Ga", 0.2548, 0.9973, 0.387], ["Ga", 0.0007, 0.7472, 0.3857], ["Ga", 0.2466, 0.4975, 0.3861], ["Ga", 0.4982, 0.2506, 0.3844], ["Ga", 0.7481, 0.9964, 0.3837], ["Ga", 0.497, 0.7541, 0.3855], ["Ga", 0.7509, 0.5011, 0.383], ["As", 0.125, 0.125, 0.3361], ["As", 0.375, 0.375, 0.3361], ["As", 0.125, 0.625, 0.3361], ["As", 0.375, 0.875, 0.3361], ["As", 0.625, 0.125, 0.3361], ["As", 0.875, 0.375, 0.3361], ["As", 0.625, 0.625, 0.3361], ["As", 0.875, 0.875, 0.3361], ["Ga", 0.0, 0.0, 0.2881], ["Ga", 0.25, 0.25, 0.2881], ["Ga", 0.0, 0.5, 0.2881], ["Ga", 0.25, 0.75, 0.2881], ["Ga", 0.5, 0.0, 0.2881], ["Ga", 0.75, 0.25, 0.2881], ["Ga", 0.5, 0.5, 0.2881], ["Ga", 0.75, 0.75, 0.2881], ["As", 0.125, 0.375, 0.2401], ["As", 0.375, 0.125, 0.2401], ["As", 0.125, 0.875, 0.2401], ["As", 0.375, 0.625, 0.2401], ["As", 0.625, 0.375, 0.2401], ["As", 0.875, 0.125, 0.2401], ["As", 0.625, 0.875, 0.2401], ["As", 0.875, 0.625, 0.2401], ["Ga", 0.0, 0.25, 0.1921], ["Ga", 0.25, 0.0, 0.1921], ["Ga", 0.0, 0.75, 0.1921], ["Ga", 0.25, 0.5, 0.1921], ["Ga", 0.5, 0.25, 0.1921], ["Ga", 0.75, 0.0, 0.1921], ["Ga", 0.5, 0.75, 0.1921], ["Ga", 0.75, 0.5, 0.1921], ["As", 0.125, 0.125, 0.144], ["As", 0.375, 0.375, 0.144], ["As", 0.125, 0.625, 0.144], ["As", 0.375, 0.875, 0.144], ["As", 0.625, 0.125, 0.144], ["As", 0.875, 0.375, 0.144], ["As", 0.625, 0.625, 0.144], ["As", 0.875, 0.875, 0.144], ["Ga", 0.9975, 0.0027, 0.0955], ["Ga", 0.2497, 0.2523, 0.0949], ["Ga", 0.0003, 0.4964, 0.0962], ["Ga", 0.2505, 0.7528, 0.0947], ["Ga", 0.5013, 0.997, 0.0949], ["Ga", 0.7466, 0.2567, 0.0944], ["Ga", 0.4976, 0.4978, 0.0938], ["Ga", 0.7482, 0.7531, 0.0966], ["As", 0.1224, 0.376, 0.0447], ["As", 0.3794, 0.1286, 0.0487], ["As", 0.1202, 0.8768, 0.0464], ["As", 0.374, 0.6271, 0.0444], ["As", 0.6139, 0.3683, 0.0433], ["As", 0.8796, 0.1366, 0.0475], ["As", 0.6337, 0.8781, 0.0452], ["As", 0.87, 0.6209, 0.0518], ["Ga", 0.012, 0.2399, 0.9936], ["Ga", 0.2389, 0.0202, 0.0043], ["Ga", 0.0061, 0.7283, 0.0052], ["Ga", 0.2313, 0.5162, 0.9977], ["Ga", 0.5195, 0.2117, 0.9922], ["Ga", 0.7485, 0.026, 0.9991], ["Ga", 0.5297, 0.7279, 0.0012], ["Ga", 0.7395, 0.5066, 0.0028], ["O", 0.2241, 0.0223, 0.791], ["O", 0.8156, 0.2479, 0.7412], ["O", 0.4126, 0.4186, 0.5094], ["O", 0.1956, 0.6745, 0.5418], ["Hf", 0.3727, 0.3582, 0.5681], ["O", 0.9878, 0.265, 0.9283], ["O", 0.613, 0.9212, 0.6901], ["O", 0.3335, 0.7175, 0.6536], ["Al", 0.2671, 0.6755, 0.8394], ["O", 0.9684, 0.951, 0.5302], ["O", 0.7236, 0.2908, 0.8686], ["O", 0.9298, 0.1373, 0.8014], ["O", 0.305, 0.5381, 0.815], ["O", 0.2711, 0.456, 0.6113], ["Hf", 0.1359, 0.9047, 0.834], ["Hf", 0.216, 0.9751, 0.7222], ["Hf", 0.0182, 0.7879, 0.6471], ["Hf", 0.7327, 0.2524, 0.68], ["Hf", 0.1329, 0.163, 0.9071], ["Hf", 0.3218, 0.4363, 0.8853], ["Hf", 0.6294, 0.1549, 0.5783], ["O", 0.5618, 0.7384, 0.8479], ["Hf", 0.7614, 0.2, 0.8091], ["O", 0.7403, 0.781, 0.5375], ["Hf", 0.1159, 0.0345, 0.5658], ["O", 0.9499, 0.639, 0.6898], ["O", 0.6527, 0.0632, 0.795], ["O", 0.2025, 0.2975, 0.8713], ["O", 0.7315, 0.6683, 0.7263], ["O", 0.0083, 0.8966, 0.7875], ["O", 0.6195, 0.3115, 0.791], ["O", 0.8001, 0.0023, 0.859], ["O", 0.2177, 0.0829, 0.6734], ["Hf", 0.2972, 0.6232, 0.6007], ["O", 0.5207, 0.5356, 0.7925], ["Hf", 0.905, 0.5227, 0.804], ["O", 0.5494, 0.869, 0.7806], ["O", 0.1148, 0.8204, 0.7079], ["O", 0.4929, 0.7682, 0.9395], ["Hf", 0.0535, 0.1459, 0.6599], ["O", 0.5182, 0.0121, 0.8795], ["O", 0.2064, 0.7529, 0.7929], ["Al", 0.4098, 0.9137, 0.5613], ["O", 0.1912, 0.5727, 0.7229], ["O", 0.8702, 0.1326, 0.6652], ["Hf", 0.4851, 0.7901, 0.6719], ["O", 0.4114, 0.3816, 0.7343], ["O", 0.984, 0.6696, 0.7762], ["O", 0.2894, 0.8184, 0.8653], ["O", 0.4275, 0.2828, 0.8495], ["O", 0.0713, 0.1802, 0.5956], ["O", 0.7601, 0.7963, 0.7978], ["O", 0.5918, 0.1869, 0.7147], ["Hf", 0.4027, 0.8947, 0.9076], ["Hf", 0.6068, 0.4352, 0.8412], ["O", 0.059, 0.3088, 0.6892], ["Hf", 0.8421, 0.4247, 0.577], ["O", 0.852, 0.8142, 0.6665], ["O", 0.7381, 0.8013, 0.8962], ["O", 0.4444, 0.2353, 0.9388], ["Al", 0.1221, 0.6981, 0.7482], ["Hf", 0.8901, 0.9001, 0.9034], ["O", 0.1425, 0.1352, 0.9739], ["O", 0.717, 0.5135, 0.8905], ["O", 0.6313, 0.1092, 0.9745], ["O", 0.9579, 0.7561, 0.5806], ["Al", 0.5083, 0.2729, 0.7521], ["O", 0.7364, 0.5578, 0.5918], ["O", 0.0364, 0.7859, 0.8708], ["O", 0.4874, 0.5119, 0.8848], ["Hf", 0.8631, 0.7812, 0.7431], ["O", 0.9845, 0.519, 0.542], ["Hf", 0.6255, 0.662, 0.9058], ["O", 0.9213, 0.4639, 0.6356], ["Hf", 0.2869, 0.1885, 0.8135], ["Al", 0.4462, 0.1581, 0.8894], ["O", 0.271, 0.2382, 0.5434], ["Hf", 0.3717, 0.538, 0.7517], ["Hf", 0.7681, 0.5832, 0.6648], ["O", 0.0425, 0.9563, 0.6277], ["O", 0.4966, 0.8258, 0.6001], ["Hf", 0.8544, 0.3842, 0.9007], ["O", 0.3964, 0.8212, 0.5145], ["O", 0.6637, 0.1543, 0.5072], ["O", 0.6079, 0.6169, 0.5062], ["O", 0.736, 0.5455, 0.8055], ["O", 0.2107, 0.597, 0.8863], ["O", 0.1088, 0.6319, 0.6238], ["O", 0.4569, 0.5816, 0.5779], ["Hf", 0.5342, 0.0126, 0.7422], ["O", 0.8468, 0.3642, 0.5082], ["O", 0.2677, 0.9597, 0.5752], ["Hf", 0.0009, 0.2745, 0.7593], ["O", 0.2885, 0.4419, 0.9483], ["O", 0.908, 0.3507, 0.8197], ["O", 0.3868, 0.9265, 0.7129], ["O", 0.0487, 0.089, 0.7292], ["O", 0.9749, 0.4527, 0.7447], ["O", 0.112, 0.6184, 0.9755], ["Hf", 0.6087, 0.6879, 0.7794], ["Hf", 0.0496, 0.6441, 0.91], ["O", 0.8355, 0.9575, 0.7309], ["O", 0.8599, 0.9831, 0.9576], ["O", 0.9543, 0.527, 0.8744], ["O", 0.0606, 0.0177, 0.8806], ["O", 0.5086, 0.2689, 0.5897], ["O", 0.2984, 0.0917, 0.8767], ["O", 0.654, 0.1115, 0.6418], ["O", 0.4195, 0.1485, 0.7692], ["O", 0.9445, 0.7533, 0.9478], ["O", 0.5119, 0.0272, 0.5471], ["Al", 0.0547, 0.6405, 0.5658], ["O", 0.8349, 0.4266, 0.9633], ["Hf", 0.6587, 0.9112, 0.8387], ["Hf", 0.0547, 0.4896, 0.6826], ["Hf", 0.771, 0.9803, 0.6602], ["O", 0.6416, 0.6222, 0.975], ["O", 0.71, 0.4287, 0.6804], ["O", 0.4756, 0.677, 0.7284], ["Hf", 0.5997, 0.6811, 0.5755], ["Al", 0.9448, 0.0213, 0.764], ["O", 0.1653, 0.2731, 0.7813], ["Al", 0.8584, 0.8671, 0.5588], ["O", 0.7816, 0.9616, 0.594], ["O", 0.7564, 0.2827, 0.5961], ["O", 0.1242, 0.0976, 0.4995], ["O", 0.313, 0.9501, 0.9566], ["O", 0.6209, 0.6822, 0.6464]]}, "definitions": "The barrier for holes is the channel's valence edge less the insulator's, and that for electrons is the insulator's conduction edge less the channel's. By our own rule, the glass's valence edge passes over one filled level for every 20 anions, which in oxides usually puts it 0.2 to 0.7 eV under the highest, and with nitrogen can put it further. Its conduction edge passes over up to as many empty levels that are spread over fewer than ten atoms.", "run_times": ["r²SCAN and HSE06 on the channel's crystal in our DFT code (8 atoms): 46 s on 16 vCPUs (Intel Xeon).", "melt, quench and vibrations of the glass with PET-MAD, 6 runs (116 atoms): 1,861 to 2,797 s each on 4 vCPUs (AMD EPYC).", "r²SCAN relaxation of the glass in our DFT code, 6 runs (116 atoms): 190 to 754 s each on 16 vCPUs (AMD EPYC, Intel Xeon).", "levels of the glass in our DFT code, once with HSE06 and twice with dielectric-dependent PBE0, 6 runs (116 atoms): 586 to 992 s each on 16 vCPUs (AMD EPYC, Intel Xeon).", "melt and quench of the insulator on the channel with PET-MAD, 10 runs (216 atoms): 429 to 3,243 s each on 16 vCPUs (AMD EPYC, Intel Xeon).", "r²SCAN relaxation of the stack in our DFT code, 10 runs (216 atoms): 249 to 667 s each on 16 vCPUs (AMD EPYC, Intel Xeon)."]}